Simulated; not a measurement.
{"formula": "BaTaAsO6", "space_group": "P312", "property": "band gap", "method": {"name": "HSE06, without phonons or spin–orbit coupling, but for the values that name the coupling", "program": "dft"}, "notes": ["The change that spin–orbit coupling makes to the gap is from HSE06 made self-consistent with it."], "values": {"band_gap_eV": 4.11, "gap_type": "direct", "valence_top_at": "Γ", "conduction_bottom_at": "Γ", "least_direct_gap_eV": 4.11, "band_gap_with_spin_orbit_eV": 4.09, "least_direct_gap_with_spin_orbit_eV": 4.09}, "structure": {"cell": {"a": 5.161, "c": 5.735}, "sites": [["Ba", "1a", 0, 0, 0], ["Ta", "1d", "1/3", "2/3", 0.5], ["As", "1f", "2/3", "1/3", 0.5], ["O", "6l", 0.4017, 0.0203, 0.3137]], "relaxed_in": "r²SCAN", "starting_structure": "a calculated one from the Alexandria database"}, "ground_state": {"method": "r²SCAN", "program": "dft", "energy_above_hull_meV_per_atom": 70, "band_gap_eV": 3.0, "band_gap_with_spin_orbit_eV": 2.98, "magnetic_order": "none"}, "notes_on_the_results": {"on_the_method": {"known_error": "In our tests on 35 oxides of early transition metals to which it gave over 4 eV, HSE06's gap was always wider than the measured one, mostly an edge of absorption, by 1.0 eV on average."}}, "run_times": {"this_property": ["HSE06 single point with band energies (9 atoms, 4×4×4 k-mesh, bands at 1 k-point): 18 s on 16 vCPUs (AMD EPYC).", "HSE06 single point (9 atoms, 48 k-points): 8 s on 16 vCPUs (AMD EPYC).", "HSE06+SOC single point (9 atoms, 48 k-points): 40 s on 16 vCPUs (AMD EPYC).", "Together these used 18 vCPU-minutes."]}}